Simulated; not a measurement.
{"material": "amorphous Hf₅₉Nb₂₉Y₁₂ oxide", "nominal_atomic_percent": {"Hf": 19.12, "Nb": 9.4, "O": 67.59, "Y": 3.89}, "how_its_cells_were_made": "The learned potential PET-MAD-S 1.6 cooled 6 melts of about 100 atoms (starting temperature 4300 to 4500 K) at 95 to 99 K/ps, with its pressure corrected to DFT's, to 45% of their starting temperature, and then to 300 K in a few ps. VASP, in r²SCAN+rVV10 without spin, then relaxed each glass's atoms and volume at 0 K. Springs kept the hot anions from pairing. So fast a quench leaves more disorder than a real glass has, and the composition may really crystallise or unmix.", "cell": "Number 5 of 6. One cell's values scatter about the glass's.", "atoms_in_the_cell": {"Hf": 20, "Nb": 9, "O": 67, "Y": 3}, "structure": {"method": "A learned potential's quench, last relaxed in r²SCAN+rVV10 by our DFT code.", "cubic_cell_side_angstrom": 10.766, "positions_angstrom": {"Hf": [[6.8, 10.4, 0.46], [0.32, 2.54, 1.05], [8.12, 3.39, 6.47], [6.14, 6.93, 10.43], [9.63, 4.82, 10.06], [3.52, 3.02, 2.35], [5.09, 4.35, 4.91], [7.01, 3.13, 0.95], [3.85, 9.96, 2.99], [0.75, 9.2, 3.34], [8.96, 8.01, 0.27], [10.28, 6.11, 5.18], [8.89, 10.72, 5.99], [5.93, 1.57, 3.78], [6.15, 1.14, 8.49], [0.17, 6.15, 2.18], [3.84, 9.22, 10.56], [0.82, 9.85, 0.29], [8.11, 7.19, 7.31], [9.59, 1.56, 8.86]], "Nb": [[7.41, 6.96, 3.47], [6.47, 4.27, 8.84], [1.05, 3.66, 7.5], [2.66, 1.81, 9.44], [3.79, 6.32, 2.4], [0.85, 7.8, 8.41], [0.23, 3.02, 4.28], [5.87, 9.22, 5.86], [4.26, 7.03, 7.42]], "O": [[4.69, 8.08, 9.13], [8.52, 9.7, 1.33], [2.21, 10.16, 4.31], [0.68, 7.33, 4.05], [7.81, 0.79, 9.76], [8.31, 3.59, 8.89], [5.74, 3.32, 2.47], [4.11, 1.59, 8.45], [3.76, 4.62, 1.07], [6.78, 3.17, 4.96], [7.97, 1.44, 7.23], [7.17, 8.65, 10.16], [2.11, 6.6, 1.74], [7.09, 1.2, 1.88], [5.98, 2.7, 10.05], [7.21, 7.21, 1.56], [7.39, 5.14, 7.19], [5.14, 10.49, 4.47], [0.55, 4.87, 3.75], [8.31, 6.66, 5.39], [9.89, 2.49, 2.78], [2.52, 6.72, 8.12], [10.17, 0.13, 7.52], [1.56, 2.73, 5.81], [5.17, 9.55, 1.38], [2.51, 3.83, 8.82], [4.35, 5.45, 6.39], [2.4, 2.35, 0.53], [9.46, 4.11, 5.13], [5.28, 10.63, 9.87], [1.4, 1.57, 8.09], [2.48, 10.69, 10.03], [0.65, 4.56, 0.88], [9.94, 9.69, 4.45], [9.0, 3.24, 0.63], [10.18, 7.28, 7.07], [4.28, 2.59, 4.49], [1.59, 2.64, 2.91], [10.73, 8.24, 1.56], [3.55, 4.83, 3.6], [0.38, 5.85, 9.23], [9.49, 6.15, 0.76], [4.08, 8.47, 6.19], [10.31, 8.76, 9.68], [5.23, 5.72, 8.91], [4.04, 7.88, 3.34], [10.05, 2.96, 7.29], [6.8, 4.95, 0.03], [1.46, 9.15, 7.38], [6.15, 7.51, 6.96], [4.28, 1.11, 2.4], [2.45, 9.46, 1.59], [1.97, 8.16, 10.11], [5.98, 3.04, 7.52], [5.72, 10.61, 7.02], [8.26, 6.53, 9.31], [10.66, 0.86, 10.5], [0.31, 0.05, 2.08], [4.43, 7.1, 0.67], [5.98, 5.8, 3.72], [6.86, 8.57, 4.21], [0.08, 3.16, 9.59], [10.31, 1.32, 5.06], [0.82, 5.16, 6.51], [7.62, 0.64, 4.56], [7.85, 9.16, 6.66], [9.19, 6.28, 3.24]], "Y": [[9.06, 0.44, 2.88], [2.42, 5.59, 10.31], [1.33, 0.37, 6.23]]}}, "density": {"method": "The volume that VASP's r²SCAN+rVV10 gave after the learned potential's quench.", "known_error": "It was 4% from the measured density (root mean square) in 45 oxide glasses and dense films.", "g_per_cm3": 7.64}, "thermal_conductivity": {"method": "Calculated by the harmonic theory of Allen and Feldman, in r²SCAN+rVV10 without spin, by our plane-wave PAW DFT code. That relaxed the cell's atoms again at its volume, to 0.003 eV/Å, and found its force constants by perturbation theory, at 500 eV and Γ. They were interpolated to 4×4×4 wavevectors, with the long-ranged forces of the Born charges. A mode's diffusivity sums its couplings to the others by the heat flux, and we gave that sum's delta function a Gaussian's standard deviation of 1.1 meV, which is four spacings of the lower half of the modes. The modes have Bose–Einstein statistics, and the structure is frozen at every temperature. Anharmonicity, the long free paths of sound waves, any electrons' heat and a film's interfaces are left out.", "known_error": "It usually reads low, and it failed its check on films. For about 55 bulk oxide glasses at room temperature, it gave a median 0.8 of the measured value, and 0.65 to 1.1 for eight in ten. About a quarter of those were measured as diffusivities, which we multiplied by our own heat capacities. For 19 oxide and nitride films the median was 0.8 too, but that range was 0.5 to 1.6, and it predicted the changes between one laboratory's films no better than assuming none. In–Zn and In–Ga–Zn oxides read 0.45 to 0.75, and no oxide of Hf or Zr could be checked. Other temperatures are nearly unchecked, and the cold values can be much lower still, as Si₃N₄'s was at 100 K.", "at_300_k_w_per_m_k": 0.848, "along_x_y_and_z_at_300_k_w_per_m_k": [0.789, 0.881, 0.874], "by_temperature_w_per_m_k": {"100 K": 0.407, "150 K": 0.569, "200 K": 0.692, "250 K": 0.783, "300 K": 0.848, "400 K": 0.931, "500 K": 0.978, "600 K": 1.01}}, "dielectric_response": {"method": "Perturbation theory in r²SCAN+rVV10 by our DFT code, on a shifted 2×2×2 mesh, with the ions' part from the harmonic modes at Γ. One soft mode can dominate that part in a cell.", "known_error": "These weren't themselves checked against measurements. In 356 oxide cells both constants were a median 2% above those of a method in VASP, whose static constant erred by about 25% against measured oxides. That one was 1.6 to 1.8 times too high for five of nine films with much La or Zr, and only 0.4 to 0.6 of the four highest measured constants, those of Nb₂O₅, SrTa₂O₆, LaLuO₃ and a bismuth borate.", "electronic_dielectric_constant": 4.56, "static_dielectric_constant": 21.4, "mean_born_charges_e": {"Hf": 5.14, "Nb": 6.0, "O": -2.52, "Y": 3.98}}, "run_times": ["r²SCAN+rVV10 relaxation, perturbation theory with a field and Allen–Feldman sums in our DFT code (99 atoms): 845 s on 16 vCPUs (AMD EPYC)."]}